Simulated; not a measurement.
{"formula": "MgZrN2", "space_group": "R-3m", "property": "quasiparticle band gap", "method": {"name": "G₀W₀ from r²SCAN, without phonons or spin–orbit coupling, but for the values that name the coupling", "program": "dft", "known_error": "In our tests on nine chalcogenides, nitrides and silicides of early transition metals, G₀W₀ from r²SCAN missed the measured gap by 0.15 eV on average, and was usually too wide."}, "notes": ["For the gap with spin–orbit coupling, each band edge is moved as the coupling moves it in r²SCAN.", "The DFT code gives the quasiparticle levels, and our own scripts extrapolate them in plane waves and k-points and interpolate them onto a denser mesh of k-points.", "Coordinates of k are in the reciprocal axes of the conventional cell."], "caution": "The crystal's structure or ground state is in some doubt; see the notes after the results.", "structure": {"cell": {"a": 3.214, "c": 15.383}, "sites": [["Mg", "3a", 0, 0, 0], ["Zr", "3b", 0, 0, 0.5], ["N", "6c", 0, 0, 0.2461]], "relaxed_in": "r²SCAN", "starting_structure": "a calculated one from the Alexandria database"}, "values": {"band_gap_eV": 2.14, "gap_type": "indirect", "valence_top_at": "Γ", "conduction_bottom_at": "zone-boundary point k = (0, 0.5, 1)", "least_direct_gap_eV": 3.22, "least_direct_gap_at": "zone-boundary point k = (0, 0.5, 1)", "numerical_error_eV": 0.06, "quasiparticle_weight_at_valence_top": 0.76, "quasiparticle_weight_at_conduction_bottom": 0.8, "gap_between_the_same_states_in_r²SCAN_eV": 1.45, "gap_between_the_same_states_with_bare_exchange_eV": 8.7, "band_gap_with_spin_orbit_eV": 2.13, "least_direct_gap_with_spin_orbit_eV": 3.19}, "ground_state": {"method": "r²SCAN", "program": "dft", "energy_above_hull_meV_per_atom": 11, "band_gap_eV": 1.45, "magnetic_order": "none"}, "notes_on_the_results": {"notes": ["On 392 k-points, with the screening and the empty bands cut off at 100 eV, G₀W₀'s gap is an unconverged 1.82 eV. Extrapolating the mesh, from 256 and 392 points, changes that by 0.00 eV. Extrapolating the basis, by runs with harder PAW files and cutoffs of up to 600 eV on a coarser mesh, changes it by +0.32 eV. The numerical error is about ±0.06 eV, mostly from the basis.", "Spin–orbit coupling changes r²SCAN's gap by under 0.02 eV.", "The remaining notes are on the crystal's structure and ground state.", "The crystal lies 11 meV per atom above another structure of this formula, one from the Materials Project in space group I4_1/amd."]}, "run_times": {"this_property": ["G₀W₀@r²SCAN quasiparticle energies with their ground state, 5 runs (4 atoms): from 5 s (16 k-points, 120 bands, 100 eV screening cutoff) to 19 s (392 k-points, 120 bands, 100 eV screening cutoff) on 4 vCPUs (AMD EPYC), summing to 57 s.", "G₀W₀@r²SCAN quasiparticle energies with their ground state (4 atoms, 16 k-points, 1,547 bands, 600 eV screening cutoff): 13 s on 16 vCPUs (AMD EPYC).", "r²SCAN single point with band energies (4 atoms, 196 k-points, bands at 75 k-points): 5 s on 4 vCPUs (AMD EPYC).", "r²SCAN+SOC single point with band energies (4 atoms, 196 k-points, with a search for the band edges over many further k-points): 8 s on 4 vCPUs (AMD EPYC).", "Together these used 8.1 vCPU-minutes."]}}